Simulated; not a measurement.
{"material": "amorphous Zr₅₃Al₄₇ oxide", "nominal_atomic_percent": {"Al": 17.0, "O": 63.83, "Zr": 19.17}, "how_its_cells_were_made": "The learned potential PET-MAD-S 1.6 cooled 6 melts of about 100 atoms (starting temperature 3500 to 3800 K) at 77 to 83 K/ps, with its pressure corrected to DFT's, to 45% of their starting temperature, and then to 300 K in a few ps. VASP, in r²SCAN+rVV10 without spin, then relaxed each glass's atoms and volume at 0 K. Springs kept the hot anions from pairing. So fast a quench leaves more disorder than a real glass has, and the composition may really crystallise or unmix.", "cell": "Number 3 of 6. One cell's values scatter about the glass's.", "atoms_in_the_cell": {"Al": 16, "O": 62, "Zr": 19}, "structure": {"method": "A learned potential's quench, last relaxed in r²SCAN+rVV10 by our DFT code.", "cubic_cell_side_angstrom": 10.493, "positions_angstrom": {"Al": [[0.6, 6.9, 10.19], [10.38, 10.42, 7.02], [4.43, 2.53, 9.64], [9.16, 5.62, 8.26], [9.48, 2.84, 6.83], [0.15, 3.36, 3.64], [1.39, 4.59, 6.33], [4.04, 6.18, 7.18], [0.19, 9.31, 1.83], [5.89, 7.64, 1.77], [2.04, 2.1, 7.02], [9.28, 5.53, 5.63], [7.63, 8.51, 7.37], [6.13, 2.14, 6.54], [1.82, 5.48, 2.1], [6.13, 4.46, 1.48]], "O": [[5.53, 0.65, 5.87], [8.0, 4.81, 9.58], [9.54, 8.41, 2.74], [0.02, 5.34, 9.35], [4.32, 1.11, 0.26], [6.98, 0.51, 10.05], [5.75, 6.03, 0.88], [3.79, 10.0, 8.62], [10.04, 0.14, 4.04], [5.53, 4.31, 3.13], [1.68, 0.71, 0.37], [0.66, 9.2, 5.87], [1.24, 2.06, 3.17], [3.01, 2.55, 8.47], [2.69, 0.57, 6.35], [4.84, 5.76, 5.66], [3.53, 8.78, 0.49], [6.07, 9.02, 8.0], [7.82, 2.38, 5.97], [2.17, 5.86, 5.3], [5.72, 2.33, 8.24], [9.11, 2.08, 8.49], [2.55, 3.27, 5.71], [7.89, 4.65, 1.91], [0.64, 3.12, 0.13], [0.53, 0.06, 8.64], [9.04, 2.68, 3.49], [4.68, 7.09, 3.08], [6.67, 1.68, 3.05], [8.26, 7.19, 8.44], [2.56, 5.36, 7.72], [6.45, 8.23, 0.15], [1.62, 9.84, 2.7], [2.77, 4.17, 2.78], [0.79, 3.43, 7.62], [8.65, 4.51, 7.02], [1.29, 7.78, 8.63], [8.71, 2.41, 0.64], [1.87, 5.77, 0.36], [3.33, 3.51, 0.23], [0.14, 4.74, 2.47], [10.44, 4.09, 5.24], [5.56, 8.72, 5.16], [1.9, 7.07, 2.72], [3.42, 7.81, 6.88], [8.8, 9.72, 6.83], [9.91, 6.88, 4.6], [5.32, 9.38, 2.18], [5.23, 6.0, 8.41], [7.58, 9.97, 3.89], [10.47, 6.07, 6.93], [7.9, 5.29, 4.49], [7.22, 7.3, 2.89], [5.89, 3.33, 0.15], [3.81, 1.35, 3.17], [9.62, 6.49, 0.82], [9.66, 0.11, 1.18], [0.28, 1.48, 6.26], [3.43, 9.62, 4.41], [7.76, 7.58, 5.85], [5.43, 3.23, 5.37], [0.78, 8.49, 0.44]], "Zr": [[4.35, 9.66, 6.63], [6.14, 6.95, 4.63], [1.94, 4.22, 9.35], [10.32, 1.31, 10.15], [3.22, 8.49, 2.58], [2.81, 2.05, 1.61], [9.03, 6.42, 2.76], [6.62, 6.48, 9.58], [8.57, 0.87, 2.77], [7.34, 2.35, 9.57], [3.85, 4.31, 4.5], [9.14, 8.89, 4.74], [1.45, 7.4, 6.54], [5.33, 9.87, 10.07], [2.12, 9.48, 9.67], [9.47, 4.38, 0.55], [7.14, 3.4, 4.14], [5.48, 0.08, 3.81], [1.71, 0.44, 4.43]]}}, "density": {"method": "The volume that VASP's r²SCAN+rVV10 gave after the learned potential's quench.", "known_error": "It was 4% from the measured density (root mean square) in 45 oxide glasses and dense films.", "g_per_cm3": 4.54}, "thermal_conductivity": {"method": "Calculated by the harmonic theory of Allen and Feldman, in r²SCAN+rVV10 without spin, by our plane-wave PAW DFT code. That relaxed the cell's atoms again at its volume, to 0.003 eV/Å, and found its force constants by perturbation theory, at 500 eV and Γ. They were interpolated to 4×4×4 wavevectors, with the long-ranged forces of the Born charges. A mode's diffusivity sums its couplings to the others by the heat flux, and we gave that sum's delta function a Gaussian's standard deviation of 1.3 meV, which is four spacings of the lower half of the modes. The modes have Bose–Einstein statistics, and the structure is frozen at every temperature. Anharmonicity, the long free paths of sound waves, any electrons' heat and a film's interfaces are left out.", "known_error": "It usually reads low, and it failed its check on films. For about 55 bulk oxide glasses at room temperature, it gave a median 0.8 of the measured value, and 0.65 to 1.1 for eight in ten. About a quarter of those were measured as diffusivities, which we multiplied by our own heat capacities. For 19 oxide and nitride films the median was 0.8 too, but that range was 0.5 to 1.6, and it predicted the changes between one laboratory's films no better than assuming none. In–Zn and In–Ga–Zn oxides read 0.45 to 0.75, and no oxide of Hf or Zr could be checked. Other temperatures are nearly unchecked, and the cold values can be much lower still, as Si₃N₄'s was at 100 K.", "at_300_k_w_per_m_k": 1.04, "along_x_y_and_z_at_300_k_w_per_m_k": [1.02, 1.04, 1.04], "by_temperature_w_per_m_k": {"100 K": 0.445, "150 K": 0.662, "200 K": 0.827, "250 K": 0.948, "300 K": 1.04, "400 K": 1.15, "500 K": 1.21, "600 K": 1.25}}, "dielectric_response": {"method": "Perturbation theory in r²SCAN+rVV10 by our DFT code, on a shifted 2×2×2 mesh, with the ions' part from the harmonic modes at Γ. One soft mode can dominate that part in a cell.", "known_error": "These weren't themselves checked against measurements. In 356 oxide cells both constants were a median 2% above those of a method in VASP, whose static constant erred by about 25% against measured oxides. That one was 1.6 to 1.8 times too high for five of nine films with much La or Zr, and only 0.4 to 0.6 of the four highest measured constants, those of Nb₂O₅, SrTa₂O₆, LaLuO₃ and a bismuth borate.", "electronic_dielectric_constant": 3.88, "static_dielectric_constant": 17.3, "mean_born_charges_e": {"Al": 2.97, "O": -2.27, "Zr": 4.9}}, "run_times": ["r²SCAN+rVV10 relaxation, perturbation theory with a field and Allen–Feldman sums in our DFT code (97 atoms): 376 s on 16 vCPUs (AMD EPYC)."]}